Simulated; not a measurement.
{"film": "Rh", "face": "Rh(100)", "precursor": "Rh(acac)(CO)2", "co_reactants": ["H2O"], "abbreviations": {"Hacac": "acetylacetone (enol), C5H8O2", "acac": "acetylacetonate, C5H7O2"}, "about": "A calculated cycle of thermal atomic layer deposition (ALD), in growth on one face of the film itself, so it says nothing of nucleation on another material. Its values are calculated, and use a measurement only where they say so. The precursor and the process may never have been tried, and volatility wasn't calculated. * marks an adsorbed species, (g) a gas and (s) a solid. Formulas show which atoms are joined, and no multiple bonds.", "caveat": "In rev-vdW-DF2's tests of this slab with Cl, CO and an adatom, a finer k-mesh than the energies' moved an energy of adsorption by up to 0.01 eV (0.6%), a wider cell (where the site was the same) by 0.007 eV (0.4%), and more held layers by 0.02 eV (1.1%), where the percentages are of those energies' mean size.", "series": ["Thermal ALD on Rh(100) with H2O, in which the metal's precursor changes", "Thermal ALD on Rh(100) from Rh(acac)(CO)2, in which the co-reactant changes", "Thermal ALD from Rh(acac)(CO)2 and H2O, in which the film or its face changes"], "conditions": "Rh(acac)(CO)2 at 10 Pa for 2 s, then H2O at 100 Pa for 10 s, each followed by 5 s in vacuum.", "method": {"slab": "The slab was cut from the crystal at rev-vdW-DF2's lattice (a = 3.811 Å), and is 7.6 Å thick, with its lowest 60% of atoms held. In rev-vdW-DF2 its surface energy is 14% above that of the lowest face that was tried, (111).", "dft": "Plane-wave PAW DFT in our DFT code. Each adsorbed fragment and each step was calculated alone on a slab about 11 to 14 Å wide. Learned potentials proposed poses and paths, and rev-vdW-DF2 gave the structures and the adsorbates' harmonic vibrations. r²SCAN+rVV10, optB88-vdW and RPBE are single points on those. optB88-vdW is close kin to rev-vdW-DF2, so their agreement shows little. RPBE has no dispersion, and can leave a molecule unbound on those structures, which acts as a false barrier to its landing, so its kinetics means little for bulky precursors.", "network": "The steps were listed by rule: the loss of each ligand, the scissions of small fragments, chosen transfers of H and of ligands, and the ways to volatile products. A step outside that list may be faster. A metal complex or silane that any of our cycles doses is taken only in the pose in which it lands, even where a step makes it on the face. Some have a form that is lower by 0.2 to about 2 eV, so such a step can be far too slow. A larger ligand breaks down only by the one or two routes that a rough search with the learned potential PET-MAD found easiest, and takes H in one order. That choice matters: for one Ru precursor, adding other cycles' carbon fragments cut the growth 7 to 600 times, and the precursor's own deposition thousands of times.", "rates": "Harmonic transition-state theory, on the adsorbates' own modes less a saddle's lowest, with those under 50 cm⁻¹ raised to that, and ideal gases with their full entropy. There's no tunnelling, and equivalent paths count once. Diffusion and a molecule's landing in its adsorbed state are assumed to have no barrier. An atom joins or leaves a solid, with no barrier, as a bare adatom. On a flat face a lone one usually lies well above the solid, so the last ligand may leave more easily at a real step or island. A metal atom can also do so with one of the face's O, as at a kink, and in a further run with one halogen. Either can give etching, which may or may not be real. Where DFT's layers of a compound film's own elements, or of Al or Zn, gather into islands, atoms also pass straight between those and the solids, which can speed etching as well as growth, though a step's values are a lone adatom's. Other atoms first have to leave theirs.", "simulation": "Our own mean-field rate equations, with 15 sites a nm² and nothing fitted to measurements, ran from the clean face for up to 100 cycles. Residues can go on building up for thousands, so even a growth that isn't marked as still changing may later fall, or stop. By-products never return, one with a metal, Si or B but no C or H leaves no faster than its vapour pressure in that functional allows (where it isn't also a reactant, and the calculated solids and 100 Pa of O2 can make it up; RPBE's is often many powers of ten above the others', and can give false etching), and the face keeps its structure. In a cycle, residues stay on top and block the face, and a solid that their chemical potentials favour is only noted. The precursor was also run by itself, on the steps that all its cycles on this face share, and once more with its metal's carbides, nitrides, oxides and phosphides free to grow and one atomic layer of the film within reach. Any carbon of its own can also become graphite, with no barrier, in a third such run, and in no other. In those three its own O, and its N except on a nitride, are crowded as its other fragments are. No other solid has a surface of its own, so the model can miss the growth of an oxide that ends a real window. The cycles ended sooner only where they repeated exactly, or were very slow to integrate. Any others are marked as still changing if their deposit varied by over 5% plus 0.005 atoms a nm² in the last 30, unless they swing. A swing's mean can depend on the time steps. Bare foreign adatoms that are under 1e-20 a site name no solid, unless the face also holds islands of them, or bare carbon chains.", "crowding": "A fragment's binding weakens as in DFT's layers of it, or of one with the same two or more atoms other than H, and steeply beyond the densest, which a small cell can make too sharp for a large ligand. Any other, and NH3, is raised by the layer's spreading pressure times its van der Waals footprint, and if it's volatile by at most its binding. Any attraction in DFT's layers is left out, unless single atoms gather into islands. A gas with a calculated vapour pressure counts as volatile above 1e-4 Pa, a sharp switch that can itself start or stop the growth. Only this cycle's own layers lend their curves, so another cycle on this face may crowd the same fragment differently. A molecule that may lie on top of the layer takes almost no room, so one that evaporates slowly can pile up past a layer. A metal complex's saddle is raised as its reactants are, and any other by the mean of its two sides. There are no hydrogen bonds between unlike species, so NH3 and H2O are hindered too much. In 5678 of our rev-vdW-DF2 calculations of a fragment or a saddle in a layer of another, made after this rule was chosen, the mean rise was 0.52 eV, and 0.80 eV by this rule, whose mean error was 0.50 eV (77% of the rises' mean size). 40% of those layers were of O, CO, Cl or F, and 75% on pure metals. A full layer can jam, since a step's products need their whole size in it, which can give a false lack of growth. Growth can be very sensitive to those sizes: making one residue 7% smaller cut one cycle's a hundredfold, and giving fragments that differ only in H their own sizes, in place of one, moved some onsets by over 200 K, in several functionals alike. The model also assumes that H crowds only H, that bare metal atoms crowd only each other, that a co-reactant's own O, N, halogen, Si, B, Al or Zn species crowd only each other (but for O beside a halide or oxide precursor), and that all the rest crowd each other. In DFT's layers those groups do crowd each other. The assumption stands in for a real layer's defects and for reactions on top of it, so the groups' amounts can add up to more than a real face holds. One further run has a single group. Where a layer was calculated in two cells, and its lone fragment binds more strongly in the wider one than in the narrower, that gain is left out, as is any smaller repulsion."}, "checks_against_measurements": ["This model missed our pass mark against published processes (70% of each outcome right, and temperatures within 50 K, better than guessing their median and 75% in order). So did an earlier version, whose cases guided its changes. It ran at its own doses, on flat faces, and is fitted to no case, but wasn't built blind to any. Growth counted, self-limited or not, at any temperature that the paper tried, unless one foreign solid stayed favoured. The figures are rev-vdW-DF2's. Its new cases are too few for a pass. Of 6 processes that grew the metal, it grew it in 3, but all of those are just old cases with one more dose. In 6 that grew an oxide or a nitride, it grew no metal, but nothing else either. For 7 precursors, its temperatures of decomposition were a mean 219 K from the published ones (42% of the absolute temperature; +162 K with its sign), or 120 K (23%; +40 K) if their carbon can become graphite, against 85 K for guessing their median. Many of the published ones are only upper bounds, and one is disputed. On the old cases, which are no test of the changes, it grew the metal in 19 of the 24 that did (RPBE in 4, and rev-vdW-DF2 in 2 if every adsorbate crowds every other), and wrongly in 3 of the 11 that didn't. It was off by 78 K (16%; +58 K) in 18 lowest reported temperatures of growth, against 47 K for guessing, and by 267 K (50%; +255 K) in 8 of decomposition, or 126 K (24%; +37 K) with graphite, against 86 K. Temperatures outside 50 to 650 °C count as those ends, and without graphite 9 of the 15 precursors didn't decompose below 650 °C. Most of the processes that grew the metal burn the ligands of Ru, Rh or Ir, and none confirms the model's growth from a chloride, or of a silicide or an aluminide.", "The model also missed our pass mark on published processes for Co, Cu, Ni, Pt, W and four nitrides, with no silicide or aluminide among them. They were listed beforehand, but the model was then changed after runs on closely related cycles, and a few weren't calculated. In rev-vdW-DF2 it grew the metal in 13 of 15 that did (7 if every adsorbate crowds every other, and 4 in RPBE), though two of those were only a Cu precursor's own decomposition. The count stayed at 13 until more of nitrogen's steps were added, which made it 14, but that came after these results had been seen, so the gain is no test. It grew the metal in just 2 of 12 more that had been set aside as poorer tests. It grew a conducting nitride in 2 of 10 that did, and only from 450 °C. Of 28 that gave an oxide, another nitride or nothing, it wrongly grew the conductor in 11 (4 with that crowding), and nothing in 14. With O₂ or O₃ as the only co-reactant, all 12 processes of Co, Cu, Ni and W really gave oxides, but it gave the metal in 7. It was off by a mean 122 K (23% of the absolute temperature; +89 K with its sign) in 11 lowest reported temperatures of growth, most of all on the nitrides, against 79 K for guessing their median. In 11 temperatures of decomposition, many only bounds and none on Cu or Ni, it was off by 264 K (51%; +264 K), or 135 K (26%; +84 K) with graphite, against 66 K. Those figures count as 650 °C the 2 that didn't grow below that, and the 7 that didn't decompose (1 with graphite).", "Against the tabulated enthalpies of 26 whole reactions of 12 precursors (halides, carbonyls and RuO₄), for each molecule of precursor, the mean absolute error was 1.57 eV (47% of the mean size) in rev-vdW-DF2, 1.59 (47%) in r²SCAN+rVV10, 1.94 (57%) in optB88-vdW and 1.76 (52%) in RPBE. Every one was too far uphill in every method, so the methods' spread doesn't show this error. VASP repeated three of them in all but RPBE, and was a further 0.05 to 0.36 eV uphill (2% to 13% of the error). In rev-vdW-DF2, 93 differences between them of over 0.3 eV (5.1 on average) were 15% off, and 95% had the right sign. So rev-vdW-DF2 missed our pass mark (0.5 eV and 15%). For 3 that burn two precursors' ligands, the mean absolute error was 5.53 eV (8.9% of the mean size) in rev-vdW-DF2, 4.46 (7.1%) in r²SCAN+rVV10, 5.67 (9.1%) in optB88-vdW and 4.88 (7.8%) in RPBE. So rev-vdW-DF2 missed our pass mark (the same).", "Against 15 barriers of small molecules on Ru, Rh, Ir and NiAl, derived from measurements (three are those of functionals that match molecular beams, one of them RPBE), the mean absolute error was 0.41 eV (46% of the mean size) in rev-vdW-DF2, 0.50 (55%) in r²SCAN+rVV10, 0.35 (39%) in optB88-vdW and 0.16 (18%) in RPBE. On average rev-vdW-DF2 put the 7 from the gas 0.56 eV (77%) too low, the 5 splittings on the surface 0.29 eV (31%) too low and the 3 recombinations 0.28 eV (22%) too high. In rev-vdW-DF2, 29 differences between them of over 0.2 eV (0.87 on average) were 58% off, and 86% had the right sign. So rev-vdW-DF2 missed our pass mark (0.2 eV and 25%, with differences under 50% off and 85% right in sign). RPBE met it. Trends between faces are barely tested. No measured case had a halogen, a precursor or a large ligand, or was on Mo or a silicide.", "Against 9 binding energies of H, O and small molecules on Ru, Rh and Ir, derived from measurements, the mean absolute error was 0.33 eV (29% of the mean size) in rev-vdW-DF2, 0.49 (43%) in r²SCAN+rVV10, 0.33 (29%) in optB88-vdW and 0.29 (25%) in RPBE. In rev-vdW-DF2, all of them were too strong. RPBE's error is mostly that of NH₃ and two alkanes, which it binds too weakly or not at all. In rev-vdW-DF2, 7 differences between them of over 0.2 eV (0.61 on average) were 25% off, and 100% had the right sign. So rev-vdW-DF2 missed our pass mark (0.2 eV and 25%, with differences under 50% off and 85% right in sign). Trends between faces are barely tested. No measured case had a halogen, a precursor or a large ligand, or was on Mo or a compound."], "this_network": {"fragments": 54, "steps": {"with a saddle": 81, "with no saddle on their lowest proposed path": 1}, "layers": 11}, "how_steps_are_given": "Each functional's list is the reaction energy and the barrier (electronic, in eV), and log10 of the rate constant per second at 200, 300 and 400 °C. All are for the bare face, and count from reactants that lie apart, so crowding changes them. A rate is the constant times each reactant's coverage, and a landing's is for one site at its dose's pressure. The bonds and the prefactor are rev-vdW-DF2's, and the prefactor goes with the electronic barrier at 300 °C. The lists of fastest steps rank only scissions, chosen transfers and desorption, and not additions or most other reverse steps, which may be faster.", "cycle": {"simulation": "rev-vdW-DF2's at 325 °C", "outcome": "self-limited growth", "its last cycle's balance for each Rh atom, to two figures, without traces but with side reactions, which an endless supply of gas can make huge": "Rh(acac)(CO)2(g) + 7.1 H2O(g) → Rh(s) + 4.1 CO2(g) + 2.9 CO(g) + 11 H2(g)", "route": "One closed route along that cycle's net flows, for one unit of Rh. Others run beside it, so its net reaction needn't be the balance.", "net": {"reaction": "Rh(acac)(CO)2(g) + 6 H2O(g) → Rh(s) + 3 CO2(g) + 4 CO(g) + 19/2 H2(g)", "electronic energy, and free energy at 200, 300 and 400 °C with each gas at 1 bar, in eV": {"rev-vdW-DF2": [7.23, -0.33, -1.49, -2.68], "r²SCAN+rVV10": [8.28, 0.72, -0.44, -1.62], "optB88-vdW": [6.79, -0.76, -1.93, -3.11], "RPBE": [6.53, -1.03, -2.19, -3.37]}, "agreement": "The functionals agree on the sign at 300 °C, where they differ by up to 1.75 eV, or 116% of its mean size.", "by_other_methods": {"about": "Enthalpy at 298 K, partly from measurement. The gases and the solid's free atoms are in each method, in Gaussians, with rev-vdW-DF2's vibrations. The atoms condense by their elements' measured enthalpies of sublimation (CRC Handbook, 2000), and a compound forms from its elements in rev-vdW-DF2. It has no spin–orbit coupling, whose lowering of a heavy atom would put deposition further downhill. No rate or simulation uses it. Against the tabulated enthalpies of 12 reductions of gaseous halides and oxides by H₂, the mean absolute error was 0.46 eV (20% of the mean size) in ωB97M-V, 0.55 (23%) in ωB97M(2) and 0.35 (15%) in CCSD(T). So ωB97M-V missed our pass mark (0.5 eV and 15%). On the 26 reactions by which the slabs' methods were checked, the mean absolute error was 0.72 eV (21% of the mean size) in ωB97M-V, 0.85 (25%) in ωB97M(2) and 0.32 (9.4%) in CCSD(T). On the 3 that burn ligands, the mean absolute error was 1.68 eV (2.7% of the mean size) in ωB97M-V, 1.68 (2.7%) in ωB97M(2) and 0.32 (2.1%) in CCSD(T) (on the 1 that gave a value). No scored case had Rh or Ir.", "enthalpy_at_25_°C_eV": {"CCSD(T)": 5.0, "ωB97M-V": 4.83, "ωB97M(2)": 5.11}}}, "doses": [{"dose": "Rh(acac)(CO)2", "sum": "Rh(acac)(CO)2(g) → Rh(s) + 4 CO(g) + 7/2 H2(g) + 3 C*", "steps": [{"step": "Rh(acac)(CO)2(g) → Rh(acac)(CO)2*", "rev-vdW-DF2": [-4.09, 0.0, 3.7, 3.7, 3.6], "r²SCAN+rVV10": [-4.88, 0.0, 3.7, 3.7, 3.6], "optB88-vdW": [-4.0, 0.0, 3.7, 3.7, 3.6], "RPBE": [-1.32, 0.0, 3.7, 3.7, 3.6]}, {"step": "Rh(acac)(CO)2* → Rh(CH3C(O)CHC(CH2)O)(CO)2* + H*", "rev-vdW-DF2": [-0.14, 0.5, 9.2, 9.9, 10.5], "r²SCAN+rVV10": [-0.26, 0.51, 9.1, 9.9, 10.4], "optB88-vdW": [-0.08, 0.53, 8.9, 9.7, 10.3], "RPBE": [0.04, 0.44, 9.8, 10.5, 10.9], "bonds_at_the_saddle": "C–H 1.44 Å", "log10_prefactor": 14.3}, {"step": "Rh(CH3C(O)CHC(CH2)O)(CO)2* → Rh(CO)2* + CH3C(O)CHC(CH2)O*", "rev-vdW-DF2": [-0.14, 0.44, 8.7, 9.5, 10.0], "r²SCAN+rVV10": [-0.13, 0.46, 8.5, 9.3, 9.9], "optB88-vdW": [-0.14, 0.41, 8.9, 9.7, 10.2], "RPBE": [-0.19, 0.38, 9.3, 10.0, 10.5], "bonds_at_the_saddle": "Rh–O 2.69 Å", "log10_prefactor": 13.3}, {"step": "CH3C(O)CHC(CH2)O* → CH2C(O)CHC(CH2)O* + H*", "rev-vdW-DF2": [-0.44, 0.26, 11.3, 11.6, 11.8], "r²SCAN+rVV10": [-0.57, 0.2, 12.0, 12.2, 12.3], "optB88-vdW": [-0.39, 0.34, 10.5, 10.9, 11.2], "RPBE": [-0.29, 0.38, 10.1, 10.6, 10.9], "bonds_at_the_saddle": "C–H 1.41 Å", "log10_prefactor": 13.9}, {"step": "CH2C(O)CHC(CH2)O* → CH2C(O)CHC(CH)O* + H*", "rev-vdW-DF2": [0.24, 0.77, 6.3, 7.6, 8.4], "r²SCAN+rVV10": [0.24, 0.81, 6.0, 7.2, 8.1], "optB88-vdW": [0.32, 0.86, 5.4, 6.8, 7.8], "RPBE": [0.25, 0.78, 6.3, 7.5, 8.4], "bonds_at_the_saddle": "C–H 1.61 Å", "log10_prefactor": 14.3}, {"step": "CH2C(O)CHC(CH)O* → CH2C(O)CHC(C)O* + H*", "rev-vdW-DF2": [-0.04, 0.64, 8.2, 9.2, 9.9], "r²SCAN+rVV10": [-0.04, 0.69, 7.6, 8.7, 9.5], "optB88-vdW": [0.03, 0.71, 7.4, 8.6, 9.4], "RPBE": [-0.2, 0.48, 9.8, 10.6, 11.1], "bonds_at_the_saddle": "C–H 1.42 Å", "log10_prefactor": 14.8}, {"step": "CH2C(O)CHC(C)O* → CH2C(O)CHCO* + C*", "rev-vdW-DF2": [-1.03, 0.89, 4.2, 5.8, 6.9], "r²SCAN+rVV10": [-1.3, 0.89, 4.2, 5.8, 6.9], "optB88-vdW": [-0.93, 0.95, 3.6, 5.3, 6.5], "RPBE": [-0.67, 1.0, 3.0, 4.8, 6.1], "bonds_at_the_saddle": "C–C 1.82 Å", "log10_prefactor": 13.6}, {"step": "CH2C(O)CHCO* → CHC(O)CHCO* + H*", "rev-vdW-DF2": [0.38, 0.96, 4.5, 6.1, 7.2], "r²SCAN+rVV10": [0.39, 1.02, 3.9, 5.6, 6.7], "optB88-vdW": [0.45, 1.05, 3.6, 5.3, 6.5], "RPBE": [0.35, 0.94, 4.8, 6.3, 7.3], "bonds_at_the_saddle": "C–H 1.59 Å", "log10_prefactor": 14.5}, {"step": "CHC(O)CHCO* → CC(O)CHCO* + H*", "rev-vdW-DF2": [0.04, 0.68, 7.7, 8.8, 9.6], "r²SCAN+rVV10": [0.02, 0.72, 7.3, 8.5, 9.3], "optB88-vdW": [0.1, 0.74, 7.0, 8.3, 9.1], "RPBE": [-0.12, 0.53, 9.3, 10.1, 10.7], "bonds_at_the_saddle": "C–H 1.46 Å", "log10_prefactor": 14.8}, {"step": "CC(O)CHCO* → OCCHCO* + C*", "rev-vdW-DF2": [-0.56, 0.8, 5.5, 7.0, 8.0], "r²SCAN+rVV10": [-0.67, 0.82, 5.3, 6.8, 7.9], "optB88-vdW": [-0.52, 0.84, 5.2, 6.7, 7.8], "RPBE": [-0.46, 0.9, 4.5, 6.1, 7.3], "bonds_at_the_saddle": "C–C 2.14 Å", "log10_prefactor": 14.0}, {"step": "Rh(CO)2* → Rh(CO)* + CO*", "rev-vdW-DF2": [0.14, 0.18, 10.3, 10.6, 10.8], "r²SCAN+rVV10": [0.11, 0.11, 11.1, 11.3, 11.4], "optB88-vdW": [0.18, 0.22, 9.9, 10.2, 10.5], "RPBE": [0.23, 0.35, 8.6, 9.2, 9.6], "bonds_at_the_saddle": "Rh–O 3.03 Å", "log10_prefactor": 12.2}, {"step": "OCCHCO* → CHCO* + CO*", "rev-vdW-DF2": [-0.97, 0.23, 11.4, 11.8, 12.1], "r²SCAN+rVV10": [-0.96, 0.31, 10.6, 11.2, 11.5], "optB88-vdW": [-0.96, 0.26, 11.1, 11.6, 11.9], "RPBE": [-1.18, 0.07, 13.0, 13.1, 13.1], "bonds_at_the_saddle": "C–C 1.78 Å", "log10_prefactor": 13.9}, {"step": "CHCO* → CO* + CH*", "rev-vdW-DF2": [-1.21, 0.3, 10.0, 10.5, 10.9], "r²SCAN+rVV10": [-1.34, 0.27, 10.3, 10.7, 11.1], "optB88-vdW": [-1.17, 0.36, 9.4, 10.0, 10.4], "RPBE": [-1.23, 0.3, 10.0, 10.5, 10.8], "bonds_at_the_saddle": "C–C 1.59 Å", "log10_prefactor": 13.1}, {"step": "Rh(CO)* → Rh* + CO*", "rev-vdW-DF2": [-0.11, 0.23, 10.5, 11.0, 11.3], "r²SCAN+rVV10": [-0.09, 0.24, 10.4, 10.9, 11.2], "optB88-vdW": [-0.16, 0.17, 11.1, 11.5, 11.7], "RPBE": [-0.18, 0.12, 11.7, 11.9, 12.1], "bonds_at_the_saddle": "Rh–C 2.56 Å", "log10_prefactor": 13.0}, {"step": "CO* → CO(g)", "times": "4", "rev-vdW-DF2": [2.12, 2.12, -6.1, -2.3, 0.3], "r²SCAN+rVV10": [2.33, 2.33, -8.4, -4.2, -1.3], "optB88-vdW": [2.06, 2.06, -5.5, -1.8, 0.7], "RPBE": [1.66, 1.66, -1.3, 1.7, 3.7], "log10_prefactor": 16.3}, {"step": "CH* → C* + H*", "rev-vdW-DF2": [-0.2, 0.64, 7.6, 8.6, 9.3], "r²SCAN+rVV10": [-0.31, 0.61, 8.0, 9.0, 9.6], "optB88-vdW": [-0.14, 0.74, 6.7, 7.8, 8.7], "RPBE": [-0.11, 0.73, 6.7, 7.9, 8.7], "bonds_at_the_saddle": "C–H 1.39 Å", "log10_prefactor": 14.3}, {"step": "2 H* → H2*, with no saddle by assumption", "times": "7/2", "note": "Many starts of H2* fell apart as they relaxed on the learned potential PET-MAD, so the simulation lets it split and rejoin with no saddle, beside any path that has one. DFT didn't test that.", "reaction_energy_eV": {"rev-vdW-DF2": 0.99, "r²SCAN+rVV10": 1.2, "optB88-vdW": 0.89, "RPBE": 0.8}}, {"step": "H2* → H2(g)", "times": "7/2", "rev-vdW-DF2": [0.05, 0.05, 11.3, 11.2, 11.2], "r²SCAN+rVV10": [0.08, 0.08, 11.0, 11.0, 11.0], "optB88-vdW": [0.07, 0.07, 11.1, 11.1, 11.1], "RPBE": [-0.05, 0.0, 12.4, 12.1, 11.9], "log10_prefactor": 11.7}, {"step": "Rh* → Rh(s)", "reaction_energy_eV": {"rev-vdW-DF2": -0.83, "r²SCAN+rVV10": -0.84, "optB88-vdW": -0.76, "RPBE": -0.67}}]}, {"dose": "H2O", "sum": "6 H2O(g) + 3 C* → 3 CO2(g) + 6 H2(g)", "steps": [{"step": "H2O(g) → H2O*", "times": "6", "rev-vdW-DF2": [-0.52, 0.0, 5.3, 5.2, 5.2], "r²SCAN+rVV10": [-0.65, 0.0, 5.3, 5.2, 5.2], "optB88-vdW": [-0.53, 0.0, 5.3, 5.2, 5.2], "RPBE": [-0.12, 0.0, 4.3, 4.3, 4.4]}, {"step": "CO2* → CO2(g)", "times": "3", "rev-vdW-DF2": [0.43, 0.43, 11.8, 12.6, 13.1], "r²SCAN+rVV10": [0.75, 0.75, 8.4, 9.8, 10.7], "optB88-vdW": [0.4, 0.4, 12.2, 12.9, 13.1], "RPBE": [-0.47, 0.0, 13.0, 13.1, 13.1], "log10_prefactor": 16.4}, {"step": "H2* → H2(g)", "times": "6", "values": "as above"}, {"step": "H2O* + O* → 2 OH*", "times": "6", "rev-vdW-DF2": [-0.34, 0.0, 11.4, 11.2, 11.1], "r²SCAN+rVV10": [-0.41, 0.0, 11.3, 11.2, 11.0], "optB88-vdW": [-0.37, 0.0, 11.6, 11.4, 11.2], "RPBE": [-0.29, 0.0, 10.9, 10.8, 10.7], "bonds_at_the_saddle": "O–H 1.03 Å, H–O 1.56 Å", "log10_prefactor": 11.2}, {"step": "OH* → H* + O*", "times": "12", "rev-vdW-DF2": [0.03, 0.86, 5.6, 6.9, 7.8], "r²SCAN+rVV10": [-0.03, 0.95, 4.7, 6.1, 7.2], "optB88-vdW": [0.06, 0.92, 5.0, 6.4, 7.4], "RPBE": [0.17, 0.95, 4.6, 6.1, 7.1], "bonds_at_the_saddle": "O–H 1.44 Å", "log10_prefactor": 14.5}, {"step": "C* + O* → CO*", "times": "3", "rev-vdW-DF2": [-0.24, 1.76, -6.1, -2.8, -0.5], "r²SCAN+rVV10": [-0.05, 1.95, -8.1, -4.5, -2.0], "optB88-vdW": [-0.37, 1.76, -6.1, -2.8, -0.5], "RPBE": [-0.64, 1.67, -5.1, -2.0, 0.2], "bonds_at_the_saddle": "C–O 1.87 Å", "log10_prefactor": 12.6}, {"step": "CO* + O* → CO2*", "times": "3", "rev-vdW-DF2": [0.68, 0.94, 2.1, 3.9, 5.1], "r²SCAN+rVV10": [0.67, 1.07, 0.8, 2.8, 4.1], "optB88-vdW": [0.71, 0.95, 2.0, 3.8, 5.0], "RPBE": [0.76, 0.96, 2.0, 3.7, 5.0], "bonds_at_the_saddle": "O–C 1.75 Å", "log10_prefactor": 12.1}, {"step": "2 H* → H2*, with no saddle by assumption", "times": "6", "values": "as above"}]}]}, "competing_reactions": {"fastest_steps_of_each_reactant_and_ligand": {"Rh(acac)(CO)2*": [{"step": "Rh(acac)(CO)2* → Rh(acac)(CO)* + CO*", "rev-vdW-DF2": [-0.08, 0.23, 10.5, 10.9, 11.2], "r²SCAN+rVV10": [-0.06, 0.2, 10.8, 11.1, 11.4], "optB88-vdW": [-0.08, 0.22, 10.6, 11.0, 11.3], "RPBE": [-0.21, 0.2, 10.8, 11.2, 11.4], "bonds_at_the_saddle": "Rh–C 2.75 Å", "log10_prefactor": 12.9}, {"step": "Rh(acac)(CO)2* → Rh(CH3C(O)CHC(CH2)O)(CO)2* + H*", "values": "as above"}, {"step": "Rh(acac)(CO)2* → Rh(CO)2* + acac*", "rev-vdW-DF2": [0.15, 1.06, 2.7, 4.7, 6.0], "r²SCAN+rVV10": [0.22, 1.09, 2.3, 4.4, 5.8], "optB88-vdW": [0.14, 0.96, 3.7, 5.5, 6.8], "RPBE": [-0.12, 0.77, 5.7, 7.2, 8.2], "bonds_at_the_saddle": "Rh–O 2.65 Å", "log10_prefactor": 14.0}, {"step": "Rh(acac)(CO)2* → Rh(acac)(CO)2(g)", "rev-vdW-DF2": [4.09, 4.09, -23.7, -16.1, -10.8], "r²SCAN+rVV10": [4.88, 4.88, -32.2, -23.1, -16.7], "optB88-vdW": [4.0, 4.0, -22.8, -15.3, -10.1], "RPBE": [1.32, 1.32, 5.7, 8.2, 9.9], "log10_prefactor": 19.8}], "H2O*": [{"step": "H2O* + O* → 2 OH*", "values": "as above"}, {"step": "H2O* → H2O(g)", "rev-vdW-DF2": [0.52, 0.52, 9.7, 10.5, 11.0], "r²SCAN+rVV10": [0.65, 0.65, 8.3, 9.3, 10.0], "optB88-vdW": [0.53, 0.53, 9.6, 10.4, 10.9], "RPBE": [0.12, 0.12, 13.0, 13.1, 13.1], "log10_prefactor": 15.0}, {"step": "acac* + H2O* → Hacac* + OH*", "rev-vdW-DF2": [-0.34, 0.13, 10.4, 10.3, 10.3], "r²SCAN+rVV10": [-0.41, 0.08, 10.9, 10.7, 10.7], "optB88-vdW": [-0.33, 0.14, 10.2, 10.2, 10.2], "RPBE": [-0.12, 0.52, 6.2, 6.9, 7.4], "bonds_at_the_saddle": "O–H 1.21 Å, O–H 1.25 Å", "log10_prefactor": 11.4}], "acac*": [{"step": "acac* → CH3C(O)CHC(CH2)O* + H*", "rev-vdW-DF2": [-0.43, 0.29, 10.1, 10.4, 10.6], "r²SCAN+rVV10": [-0.61, 0.18, 11.2, 11.3, 11.4], "optB88-vdW": [-0.36, 0.39, 9.0, 9.5, 9.8], "RPBE": [-0.03, 0.65, 6.2, 7.2, 7.9], "bonds_at_the_saddle": "C–H 1.43 Å", "log10_prefactor": 12.9}, {"step": "acac* + H2O* → Hacac* + OH*", "values": "as above"}], "CO*": [{"step": "CO* → CO(g)", "values": "as above"}, {"step": "CO* → C* + O*", "rev-vdW-DF2": [0.24, 2.0, -8.6, -5.0, -2.5], "r²SCAN+rVV10": [0.05, 2.01, -8.7, -5.1, -2.5], "optB88-vdW": [0.37, 2.13, -10.0, -6.1, -3.4], "RPBE": [0.64, 2.31, -11.9, -7.7, -4.8], "bonds_at_the_saddle": "C–O 1.87 Å", "log10_prefactor": 12.6}]}, "the_precursor_alone": {"about": "One dose and purge of the precursor on the clean face at 400 °C, in rev-vdW-DF2's simulation.", "gases_given_off_less_taken_up_per_nm2": {"CO(g)": 16, "H2(g)": 14, "Rh(acac)(CO)2(g)": -3.9}, "left_on_each_nm2": {"C*": 12}, "one_of_its_routes": "Rh(acac)(CO)2(g) → Rh(s) + 4 CO(g) + 7/2 H2(g) + 3 C*", "steps": [{"step": "Rh(acac)(CO)2(g) → Rh(acac)(CO)2*", "values": "as above"}, {"step": "Rh(acac)(CO)2* → Rh(CH3C(O)CHC(CH2)O)(CO)2* + H*", "values": "as above"}, {"step": "Rh(CH3C(O)CHC(CH2)O)(CO)2* → Rh(CO)2* + CH3C(O)CHC(CH2)O*", "values": "as above"}, {"step": "CH3C(O)CHC(CH2)O* → CH2C(O)CHC(CH2)O* + H*", "values": "as above"}, {"step": "CH2C(O)CHC(CH2)O* → CH2C(O)CHC(CH)O* + H*", "values": "as above"}, {"step": "CH2C(O)CHC(CH)O* → CH2C(O)CHC(C)O* + H*", "values": "as above"}, {"step": "CH2C(O)CHC(C)O* → CH2C(O)CHCO* + C*", "values": "as above"}, {"step": "CH2C(O)CHCO* → CHC(O)CHCO* + H*", "values": "as above"}, {"step": "CHC(O)CHCO* → CC(O)CHCO* + H*", "values": "as above"}, {"step": "CC(O)CHCO* → OCCHCO* + C*", "values": "as above"}, {"step": "Rh(CO)2* → Rh(CO)* + CO*", "values": "as above"}, {"step": "OCCHCO* → CHCO* + CO*", "values": "as above"}, {"step": "CHCO* → CO* + CH*", "values": "as above"}, {"step": "Rh(CO)* → Rh* + CO*", "values": "as above"}, {"step": "CO* → CO(g)", "times": "4", "values": "as above"}, {"step": "CH* → C* + H*", "values": "as above"}, {"step": "2 H* → H2*, with no saddle by assumption", "times": "7/2", "values": "as above"}, {"step": "H2* → H2(g)", "times": "7/2", "values": "as above"}, {"step": "Rh* → Rh(s)", "values": "as above"}]}, "by_thermodynamics": {"about": "Each reactant's most favourable overall reaction by itself or with the film, whatever its rate, among the calculated solids and this network's gases, by rev-vdW-DF2's free energy at 300 °C.", "Rh(acac)(CO)2": {"reaction": "Rh(acac)(CO)2(g) → Rh(s) + 13/4 C(s) + 2 CO2(g) + 7/4 CH4(g)", "electronic energy, and free energy at 200, 300 and 400 °C with each gas at 1 bar, in eV": {"rev-vdW-DF2": [-2.56, -4.16, -4.47, -4.76], "r²SCAN+rVV10": [-2.56, -4.16, -4.46, -4.75], "optB88-vdW": [-2.48, -4.07, -4.38, -4.67], "RPBE": [-2.2, -3.8, -4.1, -4.4]}, "agreement": "The functionals agree on the sign at 300 °C, where they differ by up to 0.37 eV, or 9% of its mean size."}, "H2O": "none"}, "decomposition_in_the_gas": {"method": "Single points in Gaussian bases in our DFT code, on PBE0-D3(BJ) structures, for the single steps that a search with the learned potential OrbMol-v2 found likeliest. Saddles have transition-state theory's rates, and bonds that break without one a ceiling, from rejoining at every collision. The rates are for 10 Pa of the vapour in 100 Pa of N2, and are forward ones alone, so less is lost where the products rejoin. Surfaces, chains and routes of several steps aren't counted, and can be far faster. Against 5 measured rates of silanes' and aluminium alkyls' eliminations at high pressure, the rates were off by a mean factor of 18.1 in ωB97M-V, 19.8 in PBE0-D3(BJ) and 86.0 in r²SCAN-D4. As free-energy barriers, in ωB97M-V, 8 differences between them of over 0.2 eV (0.68 on average) were 29% off, and 100% had the right sign. So ωB97M-V missed our pass mark (tenfold, with differences under 50% off and 85% right in sign). No transition metal's rate was checked, nor the slowing at low pressure. These rates aren't in the simulation.", "Rh(acac)(CO)2": {"no_result": "It isn't given here."}, "H2O": {"fastest_at_400_°C": "H2O → OH + H", "log10 of a ceiling on the calculated channels' forward rate per second at 200, 300 and 400 °C": {"ωB97M-V": [-45.4, -36.0, -29.4], "PBE0-D3(BJ)": [-44.1, -35.0, -28.5], "r²SCAN-D4": [-44.1, -34.9, -28.5], "ωB97M(2)": [-45.7, -36.3, -29.6], "CCSD(T)": [-45.7, -36.3, -29.6]}}}}, "simulated_growth": {"about": "Simulated every 25 °C. Growth is the metal's atoms a nm² in the last cycle, and counts from 0.15. It's unlimited, as in chemical vapour deposition, if it's over 30 or if a dose of the precursor by itself still deposits over a quarter as much after 200 to 1,900 s of it, on the shared steps, which lack any traps or routes that this cycle's add. That deposit may then still be changing, by tenfold or more. What one reactant deposits otherwise is named at about that share, and etching is a net loss of the metal. Such rates assume an endless supply of gas. Self-limited growth needn't be saturated, since the cycle may clear the residues that stop a reactant by itself. A window is where growth is self-limited, the metal's share of the deposit is within 9 at.% of the film's, the precursor doesn't go on depositing with its residues, and no foreign solid is named. One is named only if it's favoured at the end of every dose (in unlimited growth, of the precursor's), among the elements and the incomplete set of compounds, nearly all binary, that were calculated. The face also has to hold over one atom a nm² of each of its foreign elements, even if only in whole ligands, so a solid may be favoured within a window too. Of several, the one that gains most for each of its atoms is named, though another may be more stable. Where the cycles swing, and no solid passes that test in all of them, one that passes it in over half of them is named. All four functionals put every checked deposition from a halide, a carbonyl or RuO4 too far uphill, by about half of its enthalpy's mean size, so a lack of growth, or etching, may be false even where they agree.", "doubt": "The precursor's carbon has no sink in the model's main runs, so any that stays shuts the face, and limits the growth by assumption. A lack of deposition by the precursor alone, or a window's upper end, is therefore no sign that it's stable. In the other limit, if its carbon can also become graphite with no barrier, which may be too easy, the precursor alone first goes on depositing at 125 °C in rev-vdW-DF2. Only bare C atoms and chains become graphite, so any other fragments can jam the face, and delay that by over 100 K. Near or below the simulated amounts of C* and O*, DFT's layers rebuild the face or react, so their saturation is unsure, and a real face may go on reacting. Whether rev-vdW-DF2 has a window rests on which adsorbates are assumed to crowd each other.", "rev-vdW-DF2": {"outcomes": {"50 to 150 °C": "no growth of Rh, with solid C favoured", "175 to 200 °C": "self-limited growth, with solid C favoured", "225 to 650 °C": "self-limited growth"}, "°C": [100, 150, 200, 250, 300, 350, 400], "Rh in a cycle": [0, 0.13, 1.5, 3.2, 4.0, 4.0, 4.0], "Rh from the precursor alone, with no sink for its carbon": [0.0092, 0.02, 0, 0, 0, 0, 0], "Rh from the precursor alone, if its residues can form solids, and its carbon graphite, with no barrier": [0.0055, 1.6, 5.9, 91, 1600, 15000, 83000], "C left in broken ligands by its first dose": [10, 13, 11, 12, 12, 12, 12], "at_150_°C_where_the_cycles_give_no_growth": {"left_on_each_nm2": {"C*": 9.1, "O*": 7.6, "CC(O)CHCO*": 0.77, "CH2C(O)CHC(C)O*": 0.064}, "most_limiting_step": "OH* + C* → COH*, in the dose and purge of H2O. Its barrier on the bare face is 1.57 eV. Made ten times faster both ways, it raises the growth a few cycles later from 0.13 to 0.34, the most of 23 tried that pile up no residue. Over the last 20 of 200 more cycles the mean growth is 0.33 with that haste, and 0.13 without."}}, "r²SCAN+rVV10": {"outcomes": {"50 to 175 °C": "no growth of Rh, with solid C favoured", "200 to 225 °C": "self-limited growth, with solid C favoured", "250 to 650 °C": "self-limited growth"}, "°C": [100, 150, 200, 250, 300, 350, 400], "Rh in a cycle": [0, 0.014, 0.39, 2.0, 3.2, 4.0, 4.1], "Rh from the precursor alone, with no sink for its carbon": [0, 0, 0, 0, 0, 0, 0], "Rh from the precursor alone, if its residues can form solids, and its carbon graphite, with no barrier": [0, 0.013, 3.5, 12, 160, 1700, 15000], "C left in broken ligands by its first dose": [10, 11, 16, 11, 12, 12, 12], "at_175_°C_where_the_cycles_give_no_growth": {"left_on_each_nm2": {"C*": 10, "O*": 7.2, "CC(O)CHCO*": 0.51}, "most_limiting_step": "OH* + C* → COH*, in the dose and purge of H2O. Its barrier on the bare face is 1.76 eV. Made ten times faster both ways, it raises the growth a few cycles later from 0.097 to 0.35, the most of 21 tried that pile up no residue. Over the last 20 of 200 more cycles the mean growth is 0.34 with that haste, and 0.097 without."}}, "optB88-vdW": {"outcomes": {"50 to 125 °C": "no growth of Rh, with solid C favoured", "150 to 175 °C": "self-limited growth, with solid C favoured", "200 to 650 °C": "self-limited growth"}, "°C": [100, 150, 200, 250, 300, 350, 400], "Rh in a cycle": [0.0062, 0.18, 2.7, 3.5, 4.0, 4.0, 4.1], "Rh from the precursor alone, with no sink for its carbon": [0.009, 0, 0, 0, 0, 0, 0], "Rh from the precursor alone, if its residues can form solids, and its carbon graphite, with no barrier": [0.0093, 0.096, 4.3, 40, 760, 10000, 82000], "where_the_layer_swings_from_cycle_to_cycle_so_that_the_last_ones'_mean_is_given": "175 °C", "C left in broken ligands by its first dose": [11, 16, 14, 12, 12, 12, 12], "at_125_°C_where_the_cycles_give_no_growth": {"left_on_each_nm2": {"O*": 7.8, "CH2C(O)CHC(C)O*": 2.1, "C*": 1.6, "CC(O)CHCO*": 1.5}, "most_limiting_step": "CC(O)CHCO* → OCCHCO* + C*, in the dose and purge of H2O. Its barrier on the bare face is 0.84 eV. Made ten times faster both ways, it raises the growth a few cycles later from 0.015 to 0.053, the most of 19 tried that pile up no residue. Over the last 20 of 200 more cycles the mean growth is 0.031 with that haste, and 0.017 without."}}, "RPBE": {"outcomes": {"50 to 225 °C": "no growth of Rh, with solid C favoured", "250 °C": "self-limited growth, with solid C favoured", "275 to 650 °C": "self-limited growth"}, "°C": [100, 150, 200, 250, 300, 350, 400], "Rh in a cycle": [0, 0, 0.021, 0.3, 1.1, 1.7, 1.8], "Rh from the precursor alone, with no sink for its carbon": [0, 0, 0, 0, 0, 0, 0], "Rh from the precursor alone, if its residues can form solids, and its carbon graphite, with no barrier": [0.13, 1.7, 1.7, 2.6, 1.1, 0.52, 0.28], "C left in broken ligands by its first dose": [5.7, 4.3, 5.2, 5.8, 5.3, 4.8, 4.5], "at_225_°C_where_the_cycles_give_no_growth": {"left_on_each_nm2": {"C*": 6.6, "O*": 5.0}, "most_limiting_step": "C* + O* → CO*, in the dose and purge of H2O. Its barrier on the bare face is 1.67 eV. Made ten times faster both ways, it raises the growth a few cycles later from 0.088 to 0.34, the most of 29 tried that pile up no residue. Over the last 20 of 200 more cycles the mean growth is 0.34 with that haste, and 0.088 without."}}, "rev-vdW-DF2, if every adsorbate crowds every other": {"50 to 400 °C": "no growth of Rh, with solid C favoured", "425 to 650 °C": "self-limited growth"}}, "one_simulated_cycle": {"about": "Cycle 3 of rev-vdW-DF2's simulation at 325 °C, on each nm². Only the largest amounts are given.", "doses": [{"dose": "Rh(acac)(CO)2", "gases_given_off_less_taken_up": {"CO(g)": 12, "H2(g)": 10, "CO2(g)": 4.3, "H2O(g)": 4.0, "Rh(acac)(CO)2(g)": -4.0}, "left_after_its_purge": {"C*": 12}}, {"dose": "H2O", "gases_given_off_less_taken_up": {"H2(g)": 32, "H2O(g)": -32, "CO2(g)": 12, "CO(g)": 0.038}, "left_after_its_purge": {"O*": 8.4}}]}, "simulated_window_up_to_400_°C": {"rev-vdW-DF2": "225 to 400 °C", "r²SCAN+rVV10": "250 to 400 °C", "optB88-vdW": "200 to 400 °C", "RPBE": "275 to 400 °C", "agreement": "All have one, and share 275 to 400 °C.", "rev-vdW-DF2, if every adsorbate crowds every other": "none", "what the precursor's own deposition leaves of each window if its carbon can also become graphite with no barrier": {"rev-vdW-DF2": "none", "r²SCAN+rVV10": "none", "optB88-vdW": "none", "RPBE": "375 to 400 °C"}, "caveat": "Within rev-vdW-DF2's window, a long dose of the precursor by itself favours solid C. It might go on decomposing on that solid, which the model can't show, so a real window may end far lower.", "solids_within_a_cycle": "At 325 °C rev-vdW-DF2 favours solid C after Rh(acac)(CO)2, by 0.77 eV an atom. The model keeps such atoms on top, for another dose to remove, so a real film may be less pure, or that solid.", "self-limited growth, without the window's other conditions": {"rev-vdW-DF2": "175 to 400 °C", "r²SCAN+rVV10": "200 to 400 °C", "optB88-vdW": "150 to 400 °C", "RPBE": "250 to 400 °C"}}}